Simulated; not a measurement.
{"formula": "Na3PbIn3I8", "space_group": "R-3m", "property": "Bader charges", "method": {"name": "r²SCAN+rVV10, with Bader's analysis of the density", "program": "our DFT code", "known_error": "In our tests on over 100 crystals, our DFT code's and VASP's mean charges of an element differed by 0.01 e in the median, and by about 0.3 e at most, in perchlorates, where our DFT code's match a calculation with all the electrons."}, "notes": ["Sites are numbered by element in the order of the structure's list, and are given only where an element's atoms differ by 0.05 e or more.", "A Bader charge is not an oxidation state: in a salt it's usually smaller, and in an alloy it also counts how the atoms share the space.", "Our own script averages the atoms' charges, and gives any maximum of the density on a bond between two like atoms of a non-metal or metalloid to those atoms.", "The values leave out spin–orbit coupling.", "The remaining notes are on the crystal's structure and ground state.", "Without spin–orbit coupling, the gap in r²SCAN+rVV10 of a halide of Tl or Pb is typically about 10% too narrow.", "With spin–orbit coupling a gap in r²SCAN+rVV10 is usually too narrow, so it needn't be nearer the real one than the gap without."], "values": {"mean_charges_e": {"Na": 0.86, "Pb": 1.01, "In": 0.64, "I": -0.69}, "charges_of_unlike_sites_e": {"I1": -0.75, "I2": -0.67}, "mean_basin_volumes_Å3": {"Na": 10.2, "Pb": 27.1, "In": 32.3, "I": 52.8}}, "structure": {"cell": {"a": 9.22, "c": 23.872}, "sites": [["Na", "9d", 0.5, 0, 0.5], ["Pb", "3b", 0, 0, 0.5], ["In", "9e", 0.5, 0, 0], ["I", "6c", 0, 0, 0.2413], ["I", "18h", 0.1692, 0.8308, 0.5758]], "relaxed_in": "r²SCAN+rVV10", "starting_structure": "a calculated one from the Alexandria database"}, "ground_state": {"method": "r²SCAN+rVV10", "program": "our DFT code", "energy_above_hull_meV_per_atom": 39, "magnetic_order": "none"}, "run_times": {"this_property": ["Our DFT code, r²SCAN+rVV10 single point with Bader charges (15 atoms, 4×4×4 k-mesh): 35 s on 4 vCPUs (Intel Xeon)."]}}